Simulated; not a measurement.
{"fragment": "SiH3CH3", "formula": "SiCH6", "covered_by": "iPr-amd*, 2 in the cell, or 1.3 a nm²", "abbreviations": {"iPr-amd": "N,N'-diisopropylacetamidinate, C8H17N2"}, "face": "CoSi₂(111)", "about": "Part of a network of reactions for the thermal atomic layer deposition of CoSi2 on itself. The slab was cut from the crystal at rev-vdW-DF2's lattice (a = 5.349 Å), and is 10.7 Å thick, with its lowest 50% of atoms held and Si outermost. In rev-vdW-DF2 it had the lowest surface energy of 18 endings of 9 low-index faces that aren't polar, each in its smallest cell, at chemical potentials midway between those of the film's equilibria with its two neighbouring solids. In rev-vdW-DF2's tests of this slab with Cl, CO and an adatom, a finer k-mesh than the energies' moved an energy of adsorption by up to 0.02 eV (1.6%), a wider cell (where the site was the same) by 0.01 eV (1.2%), and more held layers by 0.09 eV (7.5%), where the percentages are of those energies' mean size.", "method": "Plane-wave PAW DFT in our DFT code. rev-vdW-DF2 made the structures and vibrations, from starts that learned potentials proposed, and r²SCAN+rVV10, optB88-vdW and RPBE are single points on those structures. optB88-vdW is close kin to rev-vdW-DF2, so their agreement shows little. RPBE has no dispersion, so it binds large fragments too weakly, to the slab and to each other. A star marks what is adsorbed. Energies are electronic, with no zero-point energy unless they say so. PET-MAD ran with D3 dispersion. The slab is Co48Si96, with its lowest 72 atoms held, in a cell of 1.49 nm² by 30 Å, with a dipole correction. Its k-mesh is 2×2 shifted for structures and 3×3 shifted for energies, which are extrapolated from a Gaussian smearing of 0.2 eV. Each energy had a search for lower electronic states. rev-vdW-DF2's also tested for a magnet, and the other methods have spin only where it found one. In a bond or a structure the slab's atoms are marked (s) and the layer's (l), and z is from the slab's highest atom under the layer alone. Atoms count as bonded within 1.22 times the sum of their covalent radii plus 0.1 Å, and hollows of different stacking aren't told apart. Wavenumbers are with the slab held still, so by the reduced mass the stretch of a bond to one of its atoms is too low, by up to about half where that atom is much the lighter. The layer is held still too, so the stretch of a heavy atom's bond to one of its light atoms can be several times too low. The layer's copies are spectators, and whatever the equation names is added to them. Every structure has that same count, which stay whole on the slab but are arranged anew, and its energy is taken against the layer alone, as its own search arranged it, which needn't be the lowest way. What is added can squeeze the spectators into the rest of a small cell, which can cost more than on a wide face at this coverage. Only a metal atom that is added, bare or in a complex, may bond to spectators, and not if one of its ligands is their like. Any other bond to one counts as another species, and so as another step. Whether such a layer would form, or last at a process's temperature, isn't tested here.", "the_layer_alone_in_rev-vdW-DF2": {"copies_by_their_bonds": {"N to 1 Co; N to 1 Si": 2}}, "known_errors": ["Against 9 binding energies of H, O and small molecules on Ru, Rh and Ir, derived from measurements, the mean absolute error was 0.33 eV (29% of the mean size) in rev-vdW-DF2, 0.49 (43%) in r²SCAN+rVV10, 0.33 (29%) in optB88-vdW and 0.29 (25%) in RPBE. In rev-vdW-DF2, all of them were too strong. RPBE's error is mostly that of NH₃ and two alkanes, which it binds too weakly or not at all. In rev-vdW-DF2, 7 differences between them of over 0.2 eV (0.61 on average) were 25% off, and 100% had the right sign. So rev-vdW-DF2 missed our pass mark (0.2 eV and 25%, with differences under 50% off and 85% right in sign). Trends between faces are barely tested. No measured case had a halogen, a precursor or a large ligand, or was on Mo or a compound.", "That check is of clean faces. Among spectators only two values were checked, water's binding among O on Ru and CO's barrier to burning among O on Rh (with 0.44 of a layer, against the measured 0.5), and the mean absolute error was 0.18 eV (20% of the mean size) in rev-vdW-DF2, 0.33 (37%) in r²SCAN+rVV10, 0.18 (21%) in optB88-vdW and 0.27 (30%) in RPBE. These are too few for a pass.", "A lower arrangement may exist. A fragment that is no step's reactant has seldom had such a start.", "Of 161 random states and tops on covered faces, a search twice as long from another seed found one lower by over 0.1 eV for 29 (18%), by 1.12 eV at most, and only a higher one for 25. It found one for 1 of the 2 that had none.", "In 14 random cases with no spin in the narrower cells, VASP's r²SCAN+rVV10 gave the saddles' heights over their two ends within 0.008 eV of this program's on average (1.0% of their mean size), and 0.04 eV at worst."], "search": "The learned potential PET-MAD relaxed 56 starts, and then 32 changes to the lowest. The starts brought the free molecule down onto the layer or into a hole in it, or took its poses from the clean face, so a lower form may lie behind a barrier. Another learned potential relaxed the lowest again. DFT relaxed 4 of the proposed structures.", "reaction": "SiH3CH3(g) → SiH3CH3*", "its_energy_eV": {"covered": {"rev-vdW-DF2": -0.27, "r²SCAN+rVV10": -0.26, "optB88-vdW": -0.38, "RPBE": 0.17, "range": "0.55 eV, 204% of their mean size (0.12 eV without RPBE)", "signs": "differ, but only by RPBE's"}, "clean": {"rev-vdW-DF2": -0.28, "r²SCAN+rVV10": -0.28, "optB88-vdW": -0.35, "RPBE": 0.14}}, "rise_from_the_clean_face_eV": {"rev-vdW-DF2": 0.01, "r²SCAN+rVV10": 0.02, "optB88-vdW": -0.03, "RPBE": 0.03, "range": "0.06 eV, of values near zero (0.05 eV without RPBE)", "signs": "too near zero to tell"}, "in_rev-vdW-DF2": {"bonded": "it lies clear of the slab", "bonded_on_the_clean_face": "no bond to the slab", "bonds_to_the_slab_Å": "none, and the nearest contact is 3.71 Å", "own_bonds_Å": {"C1–H2": 1.1, "C1–H3": 1.1, "C1–H4": 1.1, "C1–Si5": 1.88, "Si5–H6": 1.5, "Si5–H7": 1.5, "Si5–H8": 1.49}, "bader_charge_e": -0.0, "bader_charges_e": {"C1": -0.7, "H2": 0.01, "H3": 0.01, "H4": 0.01, "Si5": 2.66, "H6": -0.66, "H7": -0.66, "H8": -0.67}, "work_function_eV": {"the_layer_alone": 3.42, "with_it": 3.39}, "wavenumbers_cm-1": "33 37 42 47 66 105 207 506 517 680 855 858 909 925 928 1243 1413 1416 2146 2150 2154 2953 3022 3033", "to_the_nearest_spectators_Å": ["Si5–H(l) 3.24", "H7–C(l) 3.31"], "structure_Å": "C1 0.00 0.00 5.94; H2 -0.95 -0.56 5.99; H3 0.45 0.01 6.94; H4 -0.23 1.04 5.66; Si5 1.17 -0.80 4.70; H6 0.54 -0.92 3.35; H7 2.42 0.01 4.56; H8 1.55 -2.16 5.18; H(l) 3.60 -2.33 3.21; C(l) 5.23 1.02 3.11"}, "notes": ["Some of the clean face's values are from a cell of another width."], "run_times": ["a search for a fragment's layers with the learned potential PET-MAD (279 atoms): 5,493 s on 16 vCPUs (AMD EPYC).", "anneals by molecular dynamics, and relaxations with a learned potential, and not DFT (198 atoms): 154 s on one shared H100.", "relaxations with a learned potential, and not DFT, 2 runs (198 to 206 atoms): 2 s each on one shared H100.", "rev-vdW-DF2 relaxation of a slab in our DFT code, 8 runs (198 to 206 atoms): 162 to 551 s each on 16 vCPUs (AMD EPYC).", "rev-vdW-DF2 single point on a slab in our DFT code, with a search for lower electronic states, 3 runs (198 atoms): 85 to 1,160 s each on 16 vCPUs (AMD EPYC).", "a search for a fragment's poses with the learned potential PET-MAD (152 atoms): 346 s on 16 vCPUs (Intel Xeon).", "a search for a fragment's poses among spectators with the learned potential PET-MAD (206 atoms): 924 s on 16 vCPUs (Intel Xeon).", "r²SCAN+rVV10 single point on a slab in our DFT code, with a search for lower electronic states (198 atoms): 479 s on 16 vCPUs (Intel Xeon).", "optB88-vdW single point on a slab in our DFT code, with a search for lower electronic states (198 atoms): 148 s on 16 vCPUs (AMD EPYC).", "RPBE single point on a slab in our DFT code, with a search for lower electronic states (198 atoms): 284 s on 16 vCPUs (Intel Xeon).", "rev-vdW-DF2 single point on a slab in our DFT code, with a search for lower electronic states (206 atoms): 399 s on 32 vCPUs (AMD EPYC).", "rev-vdW-DF2 force constants of an adsorbate by finite differences in our DFT code, 2 runs (206 atoms): 773 to 2,368 s each on 16 vCPUs (AMD EPYC, Intel Xeon).", "r²SCAN+rVV10 single point on a slab in our DFT code, with a search for lower electronic states (206 atoms): 230 s on 32 vCPUs (AMD EPYC).", "optB88-vdW single point on a slab in our DFT code, with a search for lower electronic states (206 atoms): 123 s on 32 vCPUs (AMD EPYC).", "RPBE single point on a slab in our DFT code, with a search for lower electronic states (206 atoms): 65 s on 32 vCPUs (Intel Xeon)."]}